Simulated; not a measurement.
{"title": "NH₃(g) → NH₂* + H*, at two neighbouring atoms of a step's edge (bare C and bare C) on otherwise H-covered 4H-SiC(0001) with bilayer steps", "sort": "dissociative adsorption", "process": "epitaxy on 4H-SiC from the vapour, or its doping, pretreatment or contamination", "equation": "NH₃(g) → NH₂* + H*", "surface": "H-covered 4H-SiC(0001) with bilayer steps: the face that ends in Si, with a strip of the top bilayer, four zigzag chains wide, that runs along ⟨11-20⟩ and repeats every eight. The slab is two atomic layers thinner between the strips. The site is at the edge that ends in atoms with one dangling bond each. At the other edge, a top atom of Si is bonded to the lower terrace, and one of C bears two H. The terraces are far narrower than an off-axis wafer's, and only one of the polytype's two sorts of bilayer is on top. Each dangling bond bears H, except at the reacting site. The site is two neighbouring atoms of a step's edge (C and C), which are bare. What it costs to uncover a site isn't counted. In the equation, * marks a group on the surface.", "molecules": ["ammonia"], "series": [{"series": "dissociative adsorption, as the face changes (reaction: NH₃(g) → NH₂* + H*; crystal: 4H-SiC; cover of the other sites: H)", "what_changes": "the face", "here": "(0001) with bilayer steps, at two neighbouring atoms of a step's edge (bare C and bare C)"}, {"series": "dissociative adsorption, as the reaction changes (crystal: 4H-SiC; face: (0001) with bilayer steps; cover of the other sites: H; at two neighbouring atoms of a step's edge (bare C and bare C))", "what_changes": "the reaction", "here": "NH₃(g) → NH₂* + H*"}, {"series": "dissociative adsorption, as the site changes (reaction: NH₃(g) → NH₂* + H*; crystal: 4H-SiC; face: (0001) with bilayer steps; cover of the other sites: H)", "what_changes": "the site", "here": "at two neighbouring atoms of a step's edge (bare C and bare C)"}], "method": {"slab": "The slab has 6 atomic layers, and was built at the bulk's r²SCAN+rVV10 lattice constants. Its lowest two layers are held, as is the underside's ending of H. The top's reconstruction and cover were chosen, and weren't tested against others. For this record DFT relaxed all but the 96 held atoms of the slab's 222 (Si₈₀C₈₀H₆₂), in a periodic cell of 12.30 by 21.30 Å at 90° (2.62 nm²) that is 22.5 Å high.", "dft": "Plane-wave PAW DFT in our DFT code, with a cutoff of 510 eV (around which the plane waves fade out), the single k-point (0.25, 0.25), Gaussian smearing of 0.02 eV and a dipole correction. Each gas is one molecule in a box, at the same cutoff. Structures were converged on r²SCAN+rVV10's own forces, to 0.03 eV/Å unless a doubt says otherwise, by our optimiser, in which a learned potential only chooses the next point. Each energy is then a single point with a search for lower electronic states, magnetic ones included. The values in HSE06-D3(BJ), rev-vdW-DF2, RPBE and ωB97M-V are such single points on r²SCAN+rVV10's structures, and not those methods' own minima or saddles. RPBE has no dispersion term, so can put a state that dispersion binds, as it does a large adsorbed molecule, far too high.", "search": "Paths were searched with the potential PET-MAD (PET-MAD-S 1.6, learned from r²SCAN without spin), with D3(BJ) added. From 2 choices of reacting atoms it relaxed 96 poses with the bonds half made, tried to climb from 2 of them to saddles, and drove the bonds from 10 other starts, and found 12 paths, repeats included. One of the lowest paths was then tried in DFT. Each saddle has a negative curvature in DFT, and was followed down on both sides. A lower path, or another reaction altogether, may exist. Any barrier between the gas and the path's start wasn't searched for in DFT.", "zero_point_terms": "They are harmonic, from the vibrations of 14 atoms at and around the reacting bonds, with all the others held. Each is for r²SCAN+rVV10's own states, and needn't suit a method whose value is between others."}, "known_errors": ["This sort of step missed our check against measurements. Against 3 measured activation energies of hydrides' and HCl's sticking on Si(001) and Ge(001), with zero-point terms added and the lowest of our mechanisms for each, r²SCAN+rVV10 was off by 0.33 eV on average (98% of their mean size), and too low in each. On the same structures the error was 0.26 eV (77%) in HSE06-D3(BJ), 0.21 eV (62%) in rev-vdW-DF2, 0.19 eV (57%) in RPBE. An apparent activation energy of sticking is only a rough measure of the saddle's energy from the gas.", "In 94 random steps of this kind, a second search with two to four times the tries found a path more than 0.1 eV lower, or one with no barrier, in 6, where barriers averaged 1.0 eV. Six slower ones hadn't ended, and neither search can find a mechanism that wasn't among its routes.", "On our structures, mostly of non-metals, VASP's single points repeated 133 of r²SCAN+rVV10's barriers to 0.008 eV on average (1% of their mean size), and 159 reaction energies to 0.012 eV (1%). A finer k-mesh moved such values by under 0.01 eV on average (under 1%), and by 0.17 eV at most.", "Energies are electronic ones, extrapolated to no smearing, with no zero-point, thermal or entropy terms and no spin–orbit coupling. They hold for this slab and coverage, and the slab's size wasn't varied for this case."], "doubts": ["Some of these results are doubtful; see the notes after them."], "reacting_bonds": {"site_and_mechanism": "NH₂ goes to a surface C atom and H to the other", "bonds_to_form": ["N223–C30", "H224–C31"], "bonds_to_break": ["N223–H224"]}, "outcome": "One saddle was found on the path.", "values": [{"quantity": "barrier", "definition": "The energy of the saddle less that of the path's start.", "eV": {"r²SCAN+rVV10": 0.23, "HSE06-D3(BJ)": 0.24, "rev-vdW-DF2": 0.18, "RPBE": 0.19, "ωB97M-V": 0.32}, "agreement": "The slab's 4 methods with dispersion span 0.14 eV, or 61% of r²SCAN+rVV10's value.", "zero_point_term_to_add_eV": {"r²SCAN+rVV10": -0.14}}, {"quantity": "saddle's energy from the gas", "definition": "The energy of the saddle less that of the reactants apart. It's negative where the saddle lies below the gas's level.", "eV": {"r²SCAN+rVV10": -0.89, "HSE06-D3(BJ)": -1.16, "rev-vdW-DF2": -1.15, "RPBE": -0.43, "ωB97M-V": -1.2}, "agreement": "The slab's 4 methods with dispersion agree on the sign, and span 0.31 eV, or 35% of r²SCAN+rVV10's value. RPBE, without dispersion, has the same sign as r²SCAN+rVV10.", "zero_point_term_to_add_eV": {"r²SCAN+rVV10": 0.06}}, {"quantity": "reverse barrier", "definition": "The energy of the saddle less that of the path's end.", "eV": {"r²SCAN+rVV10": 1.8, "HSE06-D3(BJ)": 1.8, "rev-vdW-DF2": 1.72, "RPBE": 1.76, "ωB97M-V": 1.95}, "agreement": "The slab's 4 methods with dispersion span 0.23 eV, or 13% of r²SCAN+rVV10's value.", "zero_point_term_to_add_eV": {"r²SCAN+rVV10": -0.08}}, {"quantity": "adsorption energy", "definition": "The energy of the path's start less that of the reactants apart. It's negative where the gas binds. In that state C30–N223 formed already, though none of the step's bonds has parted. Only places near the reacting sites were searched.", "eV": {"r²SCAN+rVV10": -1.12, "HSE06-D3(BJ)": -1.4, "rev-vdW-DF2": -1.34, "RPBE": -0.63, "ωB97M-V": -1.52}, "agreement": "The slab's 4 methods with dispersion agree on the sign, and span 0.40 eV, or 36% of r²SCAN+rVV10's value. RPBE, without dispersion, has the same sign as r²SCAN+rVV10.", "zero_point_term_to_add_eV": {"r²SCAN+rVV10": 0.2}}, {"quantity": "reaction energy", "definition": "The energy of the path's end less that of the reactants apart. It's negative where the step releases energy. The product is the minimum in which this path ends, and may not be the lowest.", "eV": {"r²SCAN+rVV10": -2.69, "HSE06-D3(BJ)": -2.96, "rev-vdW-DF2": -2.88, "RPBE": -2.19, "ωB97M-V": -3.15}, "agreement": "The slab's 4 methods with dispersion agree on the sign, and span 0.46 eV, or 17% of r²SCAN+rVV10's value. RPBE, without dispersion, has the same sign as r²SCAN+rVV10.", "zero_point_term_to_add_eV": {"r²SCAN+rVV10": 0.14}}], "rate_constants": {"about": "log₁₀ of rates in s⁻¹ over one saddle at one site, by harmonic transition-state theory. Each takes its method's energies, and r²SCAN+rVV10's quantum vibrations of the atoms that the zero-point terms cover, with those under 50 cm⁻¹ raised to that. The spread is that of the methods with dispersion. It isn't the whole error, since tunnelling, other paths, anharmonic motion and the other atoms' entropy are left out. None is given where a barrier is too low for the theory, or from a molecule that the method binds by under 3kT. They haven't been checked against measurements, and aren't rates of growth or etching.", "tables": [{"of": "From the gas over the saddle. It's for a free site and an ideal gas at 1 Torr, and holds while adsorbed molecules mostly desorb again. None is given where they would mostly fill the site.", "rates": [{"celsius": 1100, "log10_per_second": {"r²SCAN+rVV10": 4.5, "HSE06-D3(BJ)": null, "rev-vdW-DF2": null, "RPBE": 2.9, "ωB97M-V": null}}, {"celsius": 1350, "log10_per_second": {"r²SCAN+rVV10": 4.1, "HSE06-D3(BJ)": null, "rev-vdW-DF2": null, "RPBE": 2.7, "ωB97M-V": null}}, {"celsius": 1600, "log10_per_second": {"r²SCAN+rVV10": 3.9, "HSE06-D3(BJ)": 4.6, "rev-vdW-DF2": 4.6, "RPBE": 2.6, "ωB97M-V": 4.7}, "spread_in_decades": 0.8}]}, {"of": "From the path's start over the saddle. The molecule can desorb instead, so this doesn't rank gases by how readily they react.", "rates": [{"celsius": 1100, "log10_per_second": {"r²SCAN+rVV10": null, "HSE06-D3(BJ)": null, "rev-vdW-DF2": null, "RPBE": null, "ωB97M-V": 12.3}}, {"celsius": 1350, "log10_per_second": {"r²SCAN+rVV10": null, "HSE06-D3(BJ)": null, "rev-vdW-DF2": null, "RPBE": null, "ωB97M-V": 12.5}}, {"celsius": 1600, "log10_per_second": {"r²SCAN+rVV10": null, "HSE06-D3(BJ)": null, "rev-vdW-DF2": null, "RPBE": null, "ωB97M-V": 12.6}}]}, {"of": "Backwards from the path's end over the saddle.", "rates": [{"celsius": 1100, "log10_per_second": {"r²SCAN+rVV10": 6.3, "HSE06-D3(BJ)": 6.3, "rev-vdW-DF2": 6.6, "RPBE": 6.5, "ωB97M-V": 5.8}, "spread_in_decades": 0.8}, {"celsius": 1350, "log10_per_second": {"r²SCAN+rVV10": 7.3, "HSE06-D3(BJ)": 7.3, "rev-vdW-DF2": 7.5, "RPBE": 7.4, "ωB97M-V": 6.8}, "spread_in_decades": 0.7}, {"celsius": 1600, "log10_per_second": {"r²SCAN+rVV10": 8.0, "HSE06-D3(BJ)": 8.0, "rev-vdW-DF2": 8.2, "RPBE": 8.2, "ωB97M-V": 7.6}, "spread_in_decades": 0.6}]}]}, "states": {"about": "All of these are r²SCAN+rVV10's, unless a key names another method. An atom's number is its place in the cell, and a bonded neighbour is any atom within about 1.3 times the sum of the covalent radii, which at a saddle can be a mere contact. Energies count from the surface before the step, with any arriving gas far away. An imaginary wavenumber is from DFT's curvature along a direction that the optimiser's model gave, so its size is a lower limit. Stiff vibrations are the harmonic ones above 1300 cm⁻¹, of the atoms around the reacting bonds alone. Bader's charges are left out where their basins were doubtful, and on a slab with covalent bonds between like atoms, where their signs can mislead. Löwdin's are on another scale, and are too positive by the electrons that their orbitals miss, as their mean shows. Atoms' moments are Hirshfeld's. A slab's gap and edges are those of the whole thin slab at its k-points, surface states and underside included, so they aren't the material's own. Those points omit Γ, so they can overstate even the slab's gap, and serve only to compare states. Where a molecule has no bound empty level, its LUMO is a state of its box. The dipole is the whole cell's, and is positive where its positive end is on top.", "in_order": [{"state": "the surface before the step", "is": "a minimum", "stiff_vibrations_per_cm": [2179, 2180, 2191], "bonded_neighbours_Å": {"C30": "Si15 1.84, Si14 1.85, Si46 1.85", "C31": "Si15 1.84, Si16 1.85, Si47 1.85"}, "loewdin_charges_e": {"C30": -0.78, "C31": -0.78, "mean of all atoms": 0.04}, "moments_muB": {"cell": 2.0, "C31": 0.61, "C30": 0.61, "Si15": 0.11}, "gap_eV": {"r²SCAN+rVV10": 1.62, "HSE06-D3(BJ)": 2.3}, "band_edges_from_the_vacuum_eV": {"r²SCAN+rVV10": {"highest_filled": -5.94, "lowest_empty": -4.33}, "HSE06-D3(BJ)": {"highest_filled": -6.32, "lowest_empty": -4.02}}, "dipole_e_Å": -2.42}, {"state": "the arriving gas", "is": "a molecule of NH₃", "lengths_Å": {"N223–H224": 1.01}, "stiff_vibrations_per_cm": [1670, 1671, 3473, 3592, 3595], "bonded_neighbours_Å": {"N223": "H224 1.01, H225 1.01, H226 1.01", "H224": "N223 1.01"}, "loewdin_charges_e": {"N223": -0.82, "H224": 0.33, "mean of all atoms": 0.04}, "homo_lumo_gap_eV": {"r²SCAN+rVV10": 6.23, "HSE06-D3(BJ)": 6.76}}, {"state": "the adsorbed complex", "is": "a minimum off the path, the lowest that was found with the gas whole, which may lie at another site", "energy_eV": -0.26, "lengths_Å": {"N223–H224": 1.01, "N223–Si16": 3.29, "N223–H210": 2.68}}, {"state": "the path's start", "is": "a minimum", "energy_eV": -1.12, "lengths_Å": {"N223–C30": 1.53, "H224–C31": 2.55, "N223–H224": 1.04}, "bonded_neighbours_Å": {"C30": "N223 1.53, Si14 1.90, Si46 1.92, Si15 1.93", "C31": "Si15 1.80, Si47 1.81, Si16 1.82", "N223": "H225 1.02, H226 1.03, H224 1.04, C30 1.53", "H224": "N223 1.04"}, "loewdin_charges_e": {"C30": -0.64, "C31": -1.11, "N223": -0.35, "H224": 0.36, "mean of all atoms": 0.04}, "gap_eV": {"r²SCAN+rVV10": 2.54, "HSE06-D3(BJ)": 3.14}, "dipole_e_Å": -2.17}, {"state": "the saddle", "is": "a saddle", "energy_eV": -0.89, "lengths_Å": {"N223–C30": 1.52, "H224–C31": 1.65, "N223–H224": 1.27}, "angles_deg": {"H224–N223–C30": 99, "N223–H224–C31": 144}, "imaginary_wavenumber_per_cm": 1223, "stiff_vibrations_per_cm": [1490, 1608, 1647, 2119, 2152, 2157, 3400, 3484], "bonded_neighbours_Å": {"C30": "N223 1.52, Si14 1.90, Si15 1.91, Si46 1.92", "C31": "Si15 1.83, Si47 1.85, Si16 1.86", "N223": "H226 1.02, H225 1.02, H224 1.27, C30 1.52", "H224": "N223 1.27"}, "loewdin_charges_e": {"C30": -0.64, "C31": -1.05, "N223": -0.42, "H224": 0.27, "mean of all atoms": 0.04}, "gap_eV": {"r²SCAN+rVV10": 3.07, "HSE06-D3(BJ)": 3.69}, "dipole_e_Å": -2.22}, {"state": "the path's end", "is": "a minimum", "energy_eV": -2.69, "lengths_Å": {"N223–C30": 1.5, "H224–C31": 1.1, "N223–H224": 2.96}, "stiff_vibrations_per_cm": [1642, 2153, 2163, 2176, 3023, 3435, 3520], "bonded_neighbours_Å": {"C30": "N223 1.50, Si14 1.88, Si15 1.88, Si46 1.90", "C31": "H224 1.10, Si16 1.87, Si15 1.87, Si47 1.88", "N223": "H226 1.01, H225 1.02, C30 1.50", "H224": "C31 1.10"}, "loewdin_charges_e": {"C30": -0.62, "C31": -0.94, "N223": -0.58, "H224": 0.22, "mean of all atoms": 0.04}, "gap_eV": {"r²SCAN+rVV10": 3.23, "HSE06-D3(BJ)": 3.98}, "dipole_e_Å": -2.33}]}, "structures": {"about": "Positions in Å of the reacting groups and the atoms that hold them, with the vacuum along +z. The slab is periodic in its plane, so two bonded atoms may be printed a cell apart. The minima and saddles are r²SCAN+rVV10's.", "the path's start": "Si14 3.06 8.73 12.74; Si15 6.24 8.71 12.72; Si16 9.15 8.83 12.75; C30 4.63 9.60 12.15; C31 7.65 9.66 12.13; Si46 4.63 9.76 10.24; Si47 7.69 9.74 10.32; N223 4.78 10.91 12.93; H224 5.77 11.22 12.84; H225 4.60 10.74 13.93; H226 4.16 11.66 12.60", "the saddle": "Si14 3.08 8.78 12.77; Si15 6.21 8.60 12.70; Si16 9.13 8.85 12.76; C30 4.68 9.60 12.16; C31 7.58 9.67 12.15; Si46 4.63 9.75 10.25; Si47 7.67 9.75 10.31; N223 5.17 10.84 12.89; H224 6.41 10.71 12.68; H225 5.00 10.75 13.89; H226 4.77 11.72 12.57", "the path's end": "Si14 3.07 8.73 12.74; Si15 6.16 8.73 12.74; Si16 9.22 8.77 12.75; C30 4.61 9.63 12.17; C31 7.68 9.63 12.12; Si46 4.62 9.76 10.27; Si47 7.69 9.75 10.25; N223 4.72 10.90 12.96; H224 7.65 10.63 12.56; H225 4.56 10.71 13.95; H226 4.05 11.60 12.68"}, "notes_on_the_results": {"doubts": ["The total spin changes between the reactants apart and the path's start. The crossing between the spin states wasn't calculated, and may lie higher or slow the step."]}, "run_times": ["relaxations with the learned potential PET-MAD and D3(BJ) (222 atoms): 36 s on 8 vCPUs (Intel Xeon).", "r²SCAN+rVV10 relaxation in our DFT code, with the learned potential PET-MAD choosing the steps, 8 runs (222 to 226 atoms): 77 to 671 s each on 16 vCPUs (AMD EPYC, Intel Xeon).", "r²SCAN+rVV10 single point in our DFT code, with a search for lower electronic states, 11 runs (222 to 226 atoms): 156 to 488 s each on 16 vCPUs (AMD EPYC).", "search for the step's paths with the learned potential PET-MAD and D3(BJ) (226 atoms): 2,699 s on 16 vCPUs (Intel Xeon).", "r²SCAN+rVV10 relaxation of a molecule in our DFT code, with the learned potential PET-MAD choosing the steps (4 atoms): 12 s on 8 vCPUs (AMD EPYC).", "r²SCAN+rVV10 single point of a molecule in our DFT code, with a search for lower electronic states (4 atoms): 13 s on 8 vCPUs (AMD EPYC).", "r²SCAN+rVV10 search for saddles and their ends in our DFT code, with the learned potential PET-MAD choosing the steps (226 atoms): 1,275 s on 16 vCPUs (AMD EPYC).", "rev-vdW-DF2 single point of a molecule in our DFT code, with a search for lower electronic states (4 atoms): 10 s on 8 vCPUs (AMD EPYC).", "RPBE single point of a molecule in our DFT code, with a search for lower electronic states (4 atoms): 6 s on 8 vCPUs (AMD EPYC).", "HSE06-D3(BJ) single point of a molecule in our DFT code, with a search for lower electronic states (4 atoms): 11 s on 8 vCPUs (AMD EPYC).", "ωB97M-V single point of a molecule in our DFT code, with a search for lower electronic states (4 atoms): 32 s on 8 vCPUs (AMD EPYC).", "rev-vdW-DF2 single point in our DFT code, with a search for lower electronic states (222 atoms): 195 s on 16 vCPUs (AMD EPYC).", "RPBE single point in our DFT code, with a search for lower electronic states (222 atoms): 178 s on 16 vCPUs (AMD EPYC).", "HSE06-D3(BJ) single point in our DFT code, with a search for lower electronic states (222 atoms): 53 s on one H200.", "ωB97M-V single point in our DFT code, with a search for lower electronic states (222 atoms): 100 s on one H200.", "rev-vdW-DF2 single points on 3 structures in our DFT code, with a search for lower electronic states (226 atoms): 272 s on 16 vCPUs (AMD EPYC).", "RPBE single points on 3 structures in our DFT code, with a search for lower electronic states (226 atoms): 204 s on 16 vCPUs (AMD EPYC).", "HSE06-D3(BJ) single points on 3 structures in our DFT code, with a search for lower electronic states (226 atoms): 70 s on one H200.", "ωB97M-V single points on 3 structures in our DFT code, with a search for lower electronic states (226 atoms): 228 s on one H200.", "r²SCAN+rVV10 force constants by finite differences in our DFT code, 4 runs (222 to 226 atoms): 1,305 to 2,395 s each on 16 vCPUs (AMD EPYC, Intel Xeon).", "r²SCAN+rVV10 force constants by finite differences in our DFT code (4 atoms): 40 s on 8 vCPUs (AMD EPYC)."]}